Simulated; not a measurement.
{"formula": "BaAs2O6", "space_group": "P-31m", "property": "lattice thermal conductivity", "of": {"temperature_K": 300}, "method": {"name": "the phonons' Boltzmann equation with three-phonon, four-phonon and isotope scattering, and wave-like tunnelling between branches, on forces from r²SCAN", "program": "The DFT code, phono3py 4.13 and FourPhonon 1.3, with our own scripts for the force constants", "known_error": "In our test of r²SCAN near 300 K on 44 crystals that are bonded in three dimensions, it lay typically 13% above single crystals' measured values and 50% above polycrystals', and one in ten was off by a factor of 2."}, "notes": ["The conductivity is a mean over directions, for the perfect lattice as it is at 0 K, whether or not that survives to this temperature.", "The force constants were fitted to the forces in 100 randomly displaced supercells, with Born charges found by perturbation theory with r²SCAN.", "The strongest bonds set the cubic forces' share, which says little of a loosely held atom.", "The carriers' medians are weighted by the heat that each mode carries, and that of the free path needn't be the product of the other two. These medians follow whichever modes still carry the heat, so more scattering can raise them.", "The carriers' speed along a direction is only its part that way, and the figures that name no direction are of the mean.", "Branches are counted from the lowest at each wavevector.", "The phonons' mesh has 1,089 wavevectors, and a listed mode's share of the heat is that of all its equivalent wavevectors together. The modes nearest Γ also stand for the longer waves that the mesh misses, so their shares, and those of the lowest frequencies, depend on the mesh.", "Tunnelling between branches is in the conductivity, and is left out of the shares of the heat and of the medians.", "The crystal is taken as perfectly ordered, and any mixing of its elements on one kind of site, as in a solid solution, would usually lower the conductivity, and greatly if their masses differ widely.", "Wavevectors q are in the reciprocal axes of the conventional cell.", "The remaining notes are on the crystal's structure and ground state.", "The gap in r²SCAN is typically 20 to 30% too narrow, by our tests."], "structure": {"cell": {"a": 4.898, "c": 5.867}, "sites": [["Ba", "1a", 0, 0, 0], ["As", "2d", "1/3", "2/3", 0.5], ["O", "6k", 0.3873, 0, 0.3221]], "relaxed_in": "r²SCAN", "starting_structure": "a calculated one from the Open Quantum Materials Database"}, "values": {"conductivity_W_per_m_K": 11, "conductivity_by_axis_W_per_m_K": {"a": 14, "b": 14, "c": 5.3}, "isotopically_pure_conductivity_W_per_m_K": 11, "conductivity_in_100_nm_grains_W_per_m_K": 8.0, "conductivity_by_axis_within_one_100_nm_grain_W_per_m_K": {"a": 10, "b": 10, "c": 3.2}, "frequency_below_which_heat_is_carried_in_100_nm_grains_cm-1": {"50%": 120, "90%": 362}, "percent_of_heat_by_the_lowest_three_branches_in_100_nm_grains": 42, "lattice_thermal_diffusivity_mm2_per_s": 5.1, "isochoric_heat_capacity_MJ_per_m3_K": 2.17, "heat_carriers": {"median_free_path_nm": 21, "median_speed_km_per_s": 3.2, "median_lifetime_ps": 8.9, "percent_of_heat_capacity_that_carries_half_the_heat": 4.6}, "heat_carriers_along_the_best_direction": {"median_speed_km_per_s": 2.5, "median_lifetime_ps": 6.8, "percent_of_heat_capacity_that_carries_half_the_heat": 2.9}, "heat_carriers_along_the_worst_direction": {"median_speed_km_per_s": 2.2, "median_lifetime_ps": 16, "percent_of_heat_capacity_that_carries_half_the_heat": 0.45}, "frequency_below_which_heat_is_carried_cm-1": {"50%": 95, "90%": 337}, "percent_of_heat_by_frequency_cm-1": {"0 to 50": 23, "50 to 100": 30, "100 to 150": 14, "150 to 200": 11, "200 to 250": 6, "250 to 300": 3, "300 to 350": 6, "350 to 400": 4, "over 400": 5}, "percent_of_heat_by_branch": {"1": 13, "2": 16, "3": 24, "4": 7, "5": 7, "6": 7, "7 to 27": 26}, "modes_that_carry_the_most_heat": [{"branch": 3, "at": "q = (1/11, 0, 0)", "equivalent_wavevectors": 6, "frequency_cm-1": 49, "speed_km_per_s": 6.5, "lifetime_ps": 57, "percent_of_heat": 7.5}, {"branch": 3, "at": "q = (1/11, 0, 1/9)", "equivalent_wavevectors": 12, "frequency_cm-1": 57, "speed_km_per_s": 5.9, "lifetime_ps": 17, "percent_of_heat": 3.1}, {"branch": 2, "at": "q = (1/11, 0, 1/9)", "equivalent_wavevectors": 12, "frequency_cm-1": 34, "speed_km_per_s": 3.4, "lifetime_ps": 43, "percent_of_heat": 2.8}, {"branch": 3, "at": "q = (0, 0, 1/9)", "equivalent_wavevectors": 2, "frequency_cm-1": 36, "speed_km_per_s": 5.5, "lifetime_ps": 81, "percent_of_heat": 2.5}, {"branch": 1, "at": "q = (1/11, 0, 1/9)", "equivalent_wavevectors": 12, "frequency_cm-1": 32, "speed_km_per_s": 3.7, "lifetime_ps": 30, "percent_of_heat": 2.2}, {"branch": 2, "at": "q = (1/11, 0, 0)", "equivalent_wavevectors": 6, "frequency_cm-1": 29, "speed_km_per_s": 4.0, "lifetime_ps": 28, "percent_of_heat": 1.4}, {"branch": 3, "at": "q = (1/11, 0, 2/9)", "equivalent_wavevectors": 12, "frequency_cm-1": 75, "speed_km_per_s": 4.2, "lifetime_ps": 13, "percent_of_heat": 1.0}, {"branch": 2, "at": "q = (1/11, 0, 2/9)", "equivalent_wavevectors": 12, "frequency_cm-1": 52, "speed_km_per_s": 3.3, "lifetime_ps": 20, "percent_of_heat": 0.9}], "heat_capacity_weighted_anharmonic_linewidth_percent_of_frequency": 1.0, "cubic_forces_at_classical_thermal_displacements_percent_of_harmonic": 11, "four_phonon_percent_of_heat_carrying_phonons_scattering": 4, "tunnelling_percent_of_conductivity": 2}, "ground_state": {"method": "r²SCAN", "program": "dft", "energy_above_hull_meV_per_atom": 0, "magnetic_order": "none"}, "notes_on_the_results": {"notes": ["The conductivity would be 5% higher without four-phonon scattering, and 2% lower in the relaxation-time approximation.", "Our own correction for the longest sound waves, which phono3py's mesh samples poorly, gives 8% of the conductivity.", "The grains' walls are taken to scatter every phonon. The conductivity in grains includes 0.24 W/(m K) of tunnelling, which was calculated again with the walls' scattering added to the modes' widths. The values by axis within one grain include tunnelling.", "By the fitted force constants, the lowest optical mode at Γ is 96 cm⁻¹, moving the atoms mostly perpendicular to c, with 64% of its kinetic energy on Ba, 21% on As and 15% on O; and the lowest mode of the waves that double the cell, at M, is 63 cm⁻¹, moving the atoms mostly perpendicular to c, with 89% of its kinetic energy on Ba. A mode can be low because its atoms are heavy, so these shares needn't show which atom is held most loosely.", "A separate calculation of its harmonic spectrum, by frozen waves, found no imaginary mode at its own wavevectors."]}, "run_times": {"this_property": ["Drawing of randomly displaced supercells: 1 s on 4 vCPUs (AMD EPYC).", "r²SCAN single point, 100 runs: from 9 s (27 atoms, 12 k-points) to 27 s (45 atoms, 9 k-points) on 4 vCPUs (AMD EPYC), summing to 24 min.", "r²SCAN single point, 4 runs (45 atoms, 12 k-points): 7 to 11 s each on 16 vCPUs (AMD EPYC), summing to 35 s.", "r²SCAN DFPT permittivity and Born charges with their ground state (9 atoms, 81 k-points, further k-points of its own for the field's response): 18 s on 4 vCPUs (AMD EPYC).", "phono3py and FourPhonon, phonon Boltzmann transport with three-phonon scattering and randomly sampled four-phonon processes, after a fit of force constants to given forces (9 atoms, 1,089 three-phonon q-points): 4.9 min on 16 vCPUs (Intel Xeon).", "Together these used 3.1 vCPU-hours."]}}